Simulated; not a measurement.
{"formula": "BaCdSbF", "space_group": "P4/nmm", "property": "Seebeck coefficient against doping and temperature", "of": {"carriers": "electrons"}, "method": {"name": "Boltzmann equation at a constant relaxation time, on HSE06's bands with spin–orbit coupling, as our own script fitted them to its levels and r²SCAN's", "program": "The DFT code and BoltzTraP2 26.3.1", "known_error": "In our tests on 16 doped crystals with gaps under 1 eV in r²SCAN, it missed 66 measured coefficients by 20 μV/K in the median, and nine in ten by under 70. Our checks add no k-points between the lines that a note describes, so a value can occasionally be off by several times what they show, above all where many bands cross near an edge, as in a supercell."}, "notes": ["Each mass is that of one parabolic band with as many electrons and the same conductivity or Seebeck coefficient. Those are of the electrons alone, and count the undoped crystal's own among them.", "While one sign of carrier conducts, the coefficient depends on how the relaxation time changes with energy, and not on its length. The second set of values has scattering in proportion to the density of states, which in doped crystals missed measurements by more, nearly always falling short, and sometimes had the wrong sign.", "The highest power factor is sought among the dopings of 10¹⁷ to 10²¹ per cm³ that give the coefficient the carriers' own sign, and leave the Fermi level within 0.5 eV of the gap.", "Doping only moves the Fermi level in the static crystal's bands, which is crude at 10²¹ per cm³. Phonon drag and polarons are left out, and whether the crystal can be so doped or so heated isn't calculated.", "The remaining notes are on the crystal's structure and ground state.", "Without spin–orbit coupling, a narrow gap in r²SCAN+rVV10 of a compound of Sb, Te, Hg or Tl can be too wide as well as too narrow.", "With spin–orbit coupling a gap in r²SCAN+rVV10 is usually too narrow, so it needn't be nearer the real one than the gap without."], "caution": "Some of these results are doubtful; see the notes after them.", "values": {"net_doping_per_cm3": [1e+18, 1e+19, 1e+20, 1e+21], "seebeck_coefficient_microvolt_per_K": {"300 K": [-359, -176, -44, null], "600 K": [-447, -255, -83, null], "900 K": [-329, -295, -114, null]}, "seebeck_coefficient_with_scattering_by_density_of_states_microvolt_per_K": {"300 K": [-305, -128, -35, null], "600 K": [-401, -212, -65, null], "900 K": [-380, -259, -89, null]}, "seebeck_coefficient_by_axis_microvolt_per_K": {"a": {"300 K": [-360, -177, -45, null], "600 K": [-448, -256, -84, null], "900 K": [-328, -296, -115, null]}, "c": {"300 K": [-329, -139, null, null], "600 K": [-393, -197, null, null], "900 K": [-391, -233, null, null]}}, "conductivity_over_relaxation_time_1e18_per_ohm_m_s": {"300 K": [0.13, 1.3, 11, null], "600 K": [0.12, 1.2, 11, null], "900 K": [0.19, 1.2, 10, null]}, "conductivity_over_relaxation_time_by_axis_1e18_per_ohm_m_s": {"a": {"300 K": [0.19, 1.9, 17, null], "600 K": [0.18, 1.8, 16, null], "900 K": [0.28, 1.7, 15, null]}, "c": {"300 K": [0.012, 0.1, null, null], "600 K": [0.0078, 0.071, null, null], "900 K": [0.0081, 0.052, null, null]}}, "undoped_seebeck_coefficient_microvolt_per_K": {"300 K": -364, "600 K": -231, "900 K": -174}, "undoped_seebeck_coefficient_with_scattering_by_density_of_states_microvolt_per_K": {"300 K": -886, "600 K": -471, "900 K": -348}, "undoped_seebeck_coefficient_by_axis_microvolt_per_K": {"a": {"300 K": -348, "600 K": -225, "900 K": -171}, "c": {"300 K": -1169, "600 K": -626, "900 K": -423}}, "undoped_conductivity_over_relaxation_time_1e18_per_ohm_m_s": {"300 K": 6.8e-06, "600 K": 0.0097, "900 K": 0.14}, "undoped_conductivity_over_relaxation_time_by_axis_1e18_per_ohm_m_s": {"a": {"300 K": 1e-05, "600 K": 0.014, "900 K": 0.2}, "c": {"300 K": 4.1e-07, "600 K": 0.00043, "900 K": 0.0046}}, "undoped_carriers_of_each_sign_per_cm3": {"300 K": 34000000000000.0, "600 K": 5.3e+16, "900 K": 8.1e+17}, "fermi_level_above_the_conduction_band_bottom_eV": {"300 K": [-0.04, 0.03, 0.2, null], "600 K": [-0.14, -0.01, 0.2, null], "900 K": [-0.23, -0.07, 0.18, null]}, "conductivity_mass_in_electron_masses": {"300 K": [0.21, 0.22, 0.25, null], "600 K": [0.23, 0.23, 0.26, null], "900 K": [0.24, 0.24, 0.27, null]}, "seebeck_mass_in_electron_masses": {"300 K": [0.35, 0.36, 0.32, null], "600 K": [0.35, 0.35, 0.31, null], "900 K": [0.34, 0.33, 0.3, null]}, "highest_power_factor_over_relaxation_time_1e10_W_per_m_K2_s": {"300 K": 4.3, "600 K": 10, "900 K": 15}, "doping_at_that_power_factor_per_cm3": {"300 K": 2e+19, "600 K": 4e+19, "900 K": 5e+19}, "seebeck_coefficient_at_that_power_factor_microvolt_per_K": {"300 K": -126, "600 K": -155, "900 K": -166}, "gap_of_these_bands_eV": 0.65}, "structure": {"origin_choice": 2, "cell": {"a": 4.595, "c": 9.659}, "sites": [["Ba", "2c", 0.25, 0.25, 0.3601], ["Cd", "2a", 0.75, 0.25, 0], ["Sb", "2c", 0.25, 0.25, 0.8126], ["F", "2b", 0.75, 0.25, 0.5]], "relaxed_in": "r²SCAN+rVV10", "starting_structure": "a measured one from the Crystallography Open Database"}, "ground_state": {"method": "r²SCAN+rVV10", "program": "dft", "energy_above_hull_meV_per_atom": 0, "magnetic_order": "none"}, "notes_on_the_results": {"notes": ["The bands are r²SCAN's, corrected by a fit to HSE06's own levels at 47 k-points. Near the edges the fit misses a point that is left out of it by about 1 meV, on average.", "The bands have a gap of 0.65 eV, against a gap of 0.37 eV in r²SCAN with spin–orbit coupling. HSE06 was made self-consistent on a thin k-mesh, which can widen a narrow gap by about 0.05 eV.", "Within 0.3 eV of their bottom, the conduction bands have minima at Γ (one valley).", "The sums count the calculated bands' states within 1.2 eV of the band edges, with BoltzTraP2's limit on the Fermi function's argument (fd._FD_XMAX) set to 60. For the second set, our script finds the mean squared velocity at each energy in bins of 0.005 meV, on up to eight randomly shifted k-meshes.", "BoltzTraP2 interpolated the bands from 270 k-points that symmetry leaves distinct, and misses further points near the edges by about 1 meV. The crystal's lattice planes lie up to 9.7 Å apart, so each k-point near a band edge was put on a line of 12 across the zone, at right angles to those planes. As a check, the sums were repeated with lines of half as many, and with a Fourier series that is smoother from one line to the next, each time with other random shifts. That changes the given tables of Seebeck coefficients and conductivities by 1% or less, with a coefficient's size taken as at least 86 μV/K and at most 500. The values along an axis are null wherever it conducts under 2% as well as the best, since the fit's errors of a few meV can exceed the bands' own dispersion along it.", "The undoped crystal's own electrons and holes change the coefficient by 10 μV/K or more up to 10¹⁸ per cm³ at 900 K, and the second set's often at heavier doping and lower temperature too. Those values hang on the gap, and on giving electrons and holes the same relaxation time.", "The undoped values hang on the gap, and the coefficient above all on the assumption that electrons and holes have the same relaxation time. At 300 and 600 K they hold only for a perfect crystal, since a real one's defects can outnumber so few carriers.", "A Seebeck coefficient is also null where the Fermi level would lie over 0.5 eV beyond the gap, which wasn't calculated.", "The values without an axis are for grains of all orientations side by side. It can conduct under 5% as well along c as it does at best, so the coefficient there is of little use, and a few carriers of the other sign can set it."]}, "run_times": {"this_property": ["r²SCAN single point, 2 runs (8 atoms): 10 s (75 k-points) and 10 s (192 k-points) on 4 vCPUs.", "r²SCAN single point with band energies, 6 runs (8 atoms, 100 k-points): from 9 s (bands at 3 k-points) to 31 s (bands at 72 k-points) on 4 vCPUs, summing to 78 s.", "r²SCAN+SOC single point with band energies, 4 runs (8 atoms, 100 k-points): from 11 s (bands at 38 k-points) to 25 s (bands at 66 k-points) on 16 vCPUs (AMD EPYC), summing to 70 s.", "r²SCAN+SOC single point with band energies, 2 runs (8 atoms, 100 k-points): 15 s (bands at 4 k-points) and 22 s (bands at 6 k-points) on 4 vCPUs (AMD EPYC).", "Gaussian-process model of a hybrid's correction to the bands, 3 runs: 1 s each on 4 vCPUs (Intel Xeon), summing to 3 s.", "HSE06+SOC single point with band energies, 2 runs (8 atoms, 16 k-points, light settings): 73 s (bands at 18 k-points) and 92 s (bands at 23 k-points) on 16 vCPUs (AMD EPYC).", "r²SCAN+SOC single point with band energies (8 atoms, 100 k-points, bands at 103 k-points): 74 s on 16 vCPUs (Intel Xeon).", "BoltzTraP2, band interpolation and Boltzmann transport, 3 runs (8 atoms, 4 bands): from 17 s to 25 s (both of those: 270 irreducible k-points) on 4 vCPUs (Intel Xeon), summing to 63 s.", "BoltzTraP2, band interpolation and search for valleys (8 atoms, 4 bands, 173 irreducible k-points): 6 s on 4 vCPUs (Intel Xeon).", "Together these used 96 vCPU-minutes."]}}